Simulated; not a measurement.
{"formula": "Ba(OH)Cl·2H2O", "space_group": "P4/nmm", "property": "relaxed structure and formation energy", "method": {"name": "r²SCAN+rVV10", "program": "dft", "known_error": "On layered crystals in our tests, it missed measured formation enthalpies by 0.08 eV per atom and volumes by 1.9% on average. Its competing phases and elements may have used any of our builds. Put on one zero, their energies agreed within 0.13 meV per atom in nine of ten, but about one magnetic run in fifty ended in another state."}, "notes": ["A learned potential took the relaxation's first steps, and DFT finished it. No distortion of lower symmetry was looked for, except any that an order of spins or orbitals brings, so the crystal may be unstable against one.", "The hull is built from a list of measured and predicted phases of these elements, in the same method. Most of those were relaxed by a learned potential and then loosely by DFT, which in a few left the potential's cell as it was.", "The formation energy leaves out zero-point energy, which matters with so much hydrogen.", "A label such as O1 counts that element's sites, in the structure's order.", "The formation energy is relative to bcc Ba, O₂ molecules, H₂ molecules and Cl₂ molecules.", "Our list of phases has no other structure of this formula, so none was compared.", "The gap in r²SCAN+rVV10 is typically 20 to 30% too narrow, by our tests."], "structure": {"origin_choice": 2, "cell": {"a": 4.484, "c": 11.306}, "sites": [["Ba", "2c", 0.25, 0.25, 0.1828], ["O", "2c", 0.25, 0.25, 0.5616], ["O", "4f", 0.75, 0.25, 0.3252], ["H", "2c", 0.25, 0.25, 0.4767], ["H", "8i", 0.25, 0.5691, 0.6218], ["Cl", "2c", 0.25, 0.25, 0.9022]], "relaxed_in": "r²SCAN+rVV10", "before_relaxation": {"source": "a calculated one from the Materials Project", "space_group": "P4/nmm", "origin_choice": 2, "cell": {"a": 4.56, "c": 11.687}, "sites": [["Ba", "2c", 0.25, 0.25, 0.1791], ["O", "2c", 0.25, 0.25, 0.5742], ["O", "4f", 0.75, 0.25, 0.3183], ["H", "2c", 0.25, 0.25, 0.4912], ["H", "8i", 0.25, 0.5685, 0.6305], ["Cl", "2c", 0.25, 0.25, 0.9065]]}}, "values": {"formation_energy_eV_per_atom": -1.628, "energy_above_hull_meV_per_atom": 0, "cohesive_energy_eV_per_atom": 4.0, "band_gap_eV": 5.46, "gap_is_direct": true, "least_direct_gap_eV": 5.46, "density_g_per_cm3": 3.3, "volume_Å3_per_atom": 11.37, "magnetic_order": "none", "dimensions_of_bonding": 2, "is_polar": false, "nearest_neighbours_Å": {"O–H": 0.96, "Ba–O": 2.76, "Ba–Cl": 3.17}, "neighbours": {"Ba": "4 O at 2.76 Å and 5 Cl (1 at 3.17 and 4 at 3.31 Å)", "O1": "1 H at 0.96 Å", "O2": "2 H at 1.01 Å (107° apart) and 2 Ba at 2.76 Å (Ba–O–Ba 109°)", "H1": "1 O at 0.96 Å, facing 4 O at 2.82 Å (O–H···O 127°, beyond van der Waals contact)", "H2": "1 O at 1.01 Å, facing 1 O at 1.58 Å (O–H···O 169°)", "Cl": "5 Ba (1 at 3.17 and 4 at 3.31 Å)"}, "lowest_mixture_of_other_formulas": [{"formula": "Ba(OH)2·3H2O", "space_group": "Pnma", "share_of_atoms": 0.56, "formation_energy_eV_per_atom": -1.419, "structure_is_from": "the Materials Project"}, {"formula": "BaCl2·2H2O", "space_group": "P2_1/c", "share_of_atoms": 0.36, "formation_energy_eV_per_atom": -1.739, "structure_is_from": "the Materials Project"}, {"formula": "Ba(OH)Cl", "space_group": "Pnma", "share_of_atoms": 0.08, "formation_energy_eV_per_atom": -2.409, "structure_is_from": "the Materials Project"}], "energy_above_that_mixture_meV_per_atom": -15}, "measured": ["Measured on BaCl2Ba(OH)2(H2O)4 (phase not stated): formation enthalpy -3037.6 kJ/mol (298 K).", "Measured on BaCl2Ba(OH)2(H2O)4 (phase not stated): formation enthalpy -3037.6 kJ/mol, or -1.5741 eV/atom (298 K)."], "notes_on_the_results": {"notes": ["Through its 4 O and 5 Cl, Ba shares faces with 4 Ba, edges with 4 Ba, and corners with 4 Ba.", "The strongest bonds, judged by their lengths, form layers and separate OH groups, and the shortest contact between those is O–H at 1.58 Å. Between atoms other than H it is O–O at 2.58 Å.", "No moments survive from a start with parallel spins.", "The band gap is direct, at Γ."]}, "run_times": {"relaxation_and_ground_state": ["r²SCAN+rVV10 single point (20 atoms, 36 k-points, spin-polarised): 9 s on 4 vCPUs (AMD EPYC).", "r²SCAN+rVV10 relaxation (20 atoms, 36 k-points, 10 steps): 18 s on 4 vCPUs (AMD EPYC).", "r²SCAN+rVV10 relaxation (20 atoms, 196 k-points, 2 steps): 7 s on 16 vCPUs (AMD EPYC).", "r²SCAN+rVV10 single point with band energies (20 atoms, 36 k-points, bands at 40 k-points): 6 s on 16 vCPUs (AMD EPYC).", "r²SCAN+rVV10 single point with band energies (20 atoms, 36 k-points, bands at 7 k-points): 9 s on 4 vCPUs (AMD EPYC).", "Together these used 5.9 vCPU-minutes."]}}